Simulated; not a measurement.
{"formula": "KNaWCl6", "space_group": "P-31c", "property": "band gap", "method": {"name": "HSE06, without phonons or spin–orbit coupling", "program": "dft", "known_error": "In our one test on a magnet of a 4d or 5d metal HSE06's gap was about 2 eV wider than the measured one, and in 44 magnetic insulators of 3d metals it missed by 0.7 eV on average."}, "notes": ["The least direct gap is taken within one spin.", "Spin–orbit coupling, which is left out, may change this gap.", "An atomic sphere holds only a third to three quarters of a 4d or 5d ion's spin.", "The remaining notes are on the crystal's structure and ground state.", "The magnetic orders were compared without spin–orbit coupling, which is strong on W, and can change which is lowest.", "r²SCAN+U+rVV10 can choose the wrong magnetic order, or give one to a crystal that really has none."], "caution": "The crystal's structure or ground state is in some doubt; see the notes after the results.", "structure": {"cell": {"a": 6.817, "c": 12.649}, "sites": [["K", "2b", 0, 0, 0], ["Na", "2c", "1/3", "2/3", 0.25], ["W", "2d", "2/3", "1/3", 0.25], ["Cl", "12i", 0.0407, 0.3858, 0.6398]], "relaxed_in": "r²SCAN+U+rVV10 (U = 3 eV on W)", "starting_structure": "a calculated one from the Alexandria database"}, "values": {"band_gap_eV": 1.33, "gap_type": "indirect", "valence_top_at": "M", "conduction_bottom_at": "Γ", "least_direct_gap_eV": 1.42, "least_direct_gap_at": "Γ", "band_gap_with_spin_orbit_eV": null, "sizes_of_the_largest_moments_within_atomic_spheres_μB": {"W": 1.24}}, "ground_state": {"method": "r²SCAN+U+rVV10", "program": "dft", "energy_above_hull_meV_per_atom": 38, "band_gap_eV": 1.58, "band_gap_with_spin_orbit_eV": 1.57, "magnetic_order": "ferromagnetic", "kind_of_order_is_decided_in_this_method": false}, "notes_on_the_results": {"notes": ["Both edges belong to the majority spin.", "HSE06 with spin–orbit coupling isn't set up here for magnets. The change that the coupling makes in r²SCAN+U+rVV10 would leave a gap of 1.32 eV, but what it does to this partly filled shell there needn't hold in HSE06.", "The remaining notes are on the crystal's structure and ground state.", "The magnetic order is undecided, since the lowest states are too close to rank with confidence.", "The gap depends on the order: in r²SCAN+U+rVV10 and on the same k-points, another state, with opposed spins and no net moment, has a gap that is 0.20 eV wider.", "The gap in r²SCAN+U+rVV10 may be too narrow, but a U on Mo or W can also open a gap in a crystal that is really a metal."]}, "run_times": {"this_property": ["HSE06 single point with band energies (18 atoms, 18 k-points, bands at 2 k-points, spin-polarised): 53 s on 16 vCPUs (Intel Xeon).", "HSE06 single point with band energies (18 atoms, 18 k-points, bands at 2 k-points, spin-polarised): 49 s on 32 vCPUs (Intel Xeon).", "PBEsol+U single point, 2 runs (18 atoms, 12 k-points, spin-polarised): 12 to 15 s each on 4 vCPUs (Intel Xeon).", "PBEsol+U search for the lowest filling of the orbitals (18 atoms, 12 k-points, spin-polarised, light settings): 93 s on 4 vCPUs (Intel Xeon).", "Together these used 48 vCPU-minutes."]}}